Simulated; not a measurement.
{"formula": "Ac2SnCl2", "space_group": "P-3m1", "property": "band gap", "method": {"name": "HSE06, without phonons or spin–orbit coupling, but for the values that name the coupling", "program": "dft", "known_error": "In our tests on 27 semiconductors to which it gave under 1 eV, HSE06 missed the measured gap by 0.2 eV on average."}, "notes": ["HSE06's band edges were sought on its k-mesh, at points where the ground state's bands lie at or near their edges, and where its own levels pointed to a narrower gap. So a place that symmetry doesn't fix is usually taken from those bands, and is only rough.", "The change that spin–orbit coupling makes to the gap is from HSE06 made self-consistent with it.", "In our tests on 16 gaps under 4 eV, HSE06 with the coupling was 0.2 eV narrower than measured on average, and it can be 1 eV narrower in an ionic crystal.", "Coordinates of k are in the reciprocal axes of the conventional cell."], "values": {"band_gap_eV": 0.9, "gap_type": "indirect", "valence_top_at": "near k = (0.06, 0, 0.29)", "conduction_bottom_at": "M", "least_direct_gap_eV": 1.14, "least_direct_gap_at": "M", "band_gap_with_spin_orbit_eV": 0.79, "least_direct_gap_with_spin_orbit_eV": 1.08}, "structure": {"cell": {"a": 4.877, "c": 8.165}, "sites": [["Ac", "2d", "1/3", "2/3", 0.223], ["Sn", "1a", 0, 0, 0], ["Cl", "2d", "1/3", "2/3", 0.6139]], "relaxed_in": "r²SCAN+rVV10", "starting_structure": "a calculated one from the Alexandria database"}, "ground_state": {"method": "r²SCAN+rVV10", "program": "dft", "energy_above_hull_meV_per_atom": 12, "band_gap_eV": 0.72, "band_gap_with_spin_orbit_eV": 0.63, "magnetic_order": "none"}, "run_times": {"this_property": ["HSE06 single point with band energies, 2 runs (5 atoms): 10 s (36 k-points, bands at 2 k-points) and 19 s (144 k-points, bands at 1 k-point) on 16 vCPUs (Intel Xeon).", "HSE06+SOC single point with band energies (5 atoms, 36 k-points, bands at 2 k-points): 5.0 min on 32 vCPUs (Intel Xeon).", "Together these used 2.8 vCPU-hours."]}}